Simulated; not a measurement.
{"formula": "La4CSe3", "space_group": "P2/c", "property": "band gap", "method": {"name": "HSE06, without phonons or spin–orbit coupling", "program": "dft", "known_error": "In our tests HSE06 closed several narrow gaps, of up to 0.3 eV, and an optical one of 0.75 eV. A zero can also be false where the real crystal has a lower symmetry."}, "notes": ["The calculation keeps the crystal's symmetry, so it could miss a gap that needs orbitals or charges to order, or atoms to pair."], "values": {"band_gap_eV": 0.0}, "structure": {"cell": {"a": 7.385, "b": 8.464, "c": 7.196, "beta": 109.37}, "sites": [["La", "4g", 0.2158, 0.108, 0.0025], ["La", "4g", 0.2297, 0.3482, 0.4751], ["C", "2e", 0, 0.1316, 0.25], ["Se", "2e", 0, 0.6232, 0.25], ["Se", "2f", 0.5, 0.377, 0.25], ["Se", "2f", 0.5, 0.8757, 0.25]], "relaxed_in": "r²SCAN+rVV10", "starting_structure": "a calculated one from the Alexandria database"}, "ground_state": {"method": "r²SCAN+rVV10", "program": "dft", "energy_above_hull_meV_per_atom": 5, "band_gap_eV": 0.0, "magnetic_order": "none"}, "run_times": {"this_property": ["HSE06 single point with band energies (16 atoms, 40 k-points, bands at 8 k-points): 59 s on 32 vCPUs (AMD EPYC)."]}}